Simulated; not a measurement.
{"formula": "BaCa2MgSi2O8", "space_group": "P-3", "property": "core-level shift in X-ray photoemission", "of": {"line": "Si 2p", "reference": "silicon, in space group 227"}, "method": {"name": "r²SCAN without spin–orbit coupling, with a core electron taken out of one atom in a supercell of 42 atoms, and the valence electrons relaxed (ΔSCF). Our own script subtracts the reference crystal's result", "program": "VASP 6.6.1, with our DFT code and pydefect 0.10.1 for a charged supercell's images", "known_error": "In our tests on 16 lines of oxides with a gap, 11 shifts were 0.4 to 1.5 eV above the measured ones, by 1.1 on average, and the others, which were Ti's and those of the narrow-gap Bi₂O₂Se, were up to 0.8 below them."}, "notes": ["The hole leaves the supercell charged. The screening part includes a correction of +0.82 eV for its periodic images, with the electrons' permittivity of 3.1 to 3.2 that our DFT code gives in r²SCAN.", "Where Si is bonded to oxygen or fluorine, as here, its line is less sure than usual. In our tests on oxides, a second code's shifts differed from VASP's by 0.3 to 0.5 eV.", "Counted from the valence band's top, as the known error's measurements of such crystals are too, a shift tells as much of that top as of the atom's charge. Counted from the Fermi level, as most spectra are, the line would lie higher by up to that top's real distance from the conduction band. The top is r²SCAN's, whose error differs between kinds of state, so a small shift between two crystals with unlike tops may be the functional's.", "The reference is counted from its valence band's top, so the shift is higher than it would be from its Fermi level, by up to its gap. The reference's hole is corrected for its periodic images, and that is subtracted with it.", "A positive shift is a higher binding energy than the reference's. The initial-state part is from the level's depth in the ground state, and the screening part is positive where the hole is screened less well than in the reference. Satellites, vibrations and surfaces are left out.", "The level's depth is from the crystal's own cell, and the screening part from two runs of the supercell with the same settings, with the hole and without. There the hole's atom is a species of its own, and the others may have softer PAW files.", "The reference was calculated at its measured structure.", "The remaining notes are on the crystal's structure and ground state.", "The gap in r²SCAN is typically 20 to 30% too narrow, by our tests."], "caution": "The crystal's structure or ground state is in some doubt; see the notes after the results.", "structure": {"cell": {"a": 5.425, "c": 6.8}, "sites": [["Ba", "1a", 0, 0, 0], ["Ca", "2d", "1/3", "2/3", 0.3407], ["Mg", "1b", 0, 0, 0.5], ["Si", "2d", "1/3", "2/3", 0.7727], ["O", "2d", "1/3", "2/3", 0.0085], ["O", "6g", 0.1163, 0.3544, 0.6752]], "relaxed_in": "r²SCAN", "starting_structure": "a measured one from the Crystallography Open Database"}, "values": {"binding_energy_from_the_valence_band_top_eV": 98.92, "binding_energy_shift_eV": 0.13, "initial_state_part_eV": -2.06, "screening_part_eV": 2.19, "counted_from": "the valence band's top", "reference_counted_from": "the valence band's top"}, "ground_state": {"method": "r²SCAN", "program": "our DFT code", "energy_above_hull_meV_per_atom": 0, "magnetic_order": "none"}, "notes_on_the_results": {"notes": ["The remaining notes are on the crystal's structure and ground state.", "Learned potentials relaxed some other structures of this formula and put them higher, and DFT didn't calculate them, so one may still be lower."]}, "run_times": {"this_property": ["Our DFT code, r²SCAN DFPT permittivity and Born charges with their ground state (14 atoms, 72 k-points, further k-points of its own for the field's response): 9 s on 16 vCPUs (AMD EPYC).", "pydefect, image-charge correction, 2 runs: 2 s each on 4 vCPUs (AMD EPYC).", "Our DFT code, r²SCAN DFPT permittivity and Born charges with their ground state (2 atoms, 9×9×9 k-mesh, further k-points of its own for the field's response): 3 s on 4 vCPUs (AMD EPYC).", "Its runs, timed or not, include those on its reference."]}}